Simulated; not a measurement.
{"formula": "Cs2AgBiBr6", "space_group": "Fm-3m", "property": "relaxed structure and ground state", "method": {"name": "HSEsol", "program": "dft", "in_general": "The crystal is relaxed with density functional theory in a plane-wave PAW code, using HSEsol, a hybrid of PBEsol with a quarter of exact exchange at short range, with spin. DFT starts from a learned potential's guess (PET-MAD or PET-OMat) where that lies near the starting structure, and from the starting structure too where the guess goes far. A few collinear magnetic orders are tried wherever a moment survives, and the relaxation keeps the starting symmetry unless such an order lowers it. All this is at 0 K, for perfectly ordered crystals, without zero-point energy, spin–orbit coupling, a Hubbard U or long-range dispersion forces. Here r²SCAN relaxes each crystal first and searches its magnetic orders. HSEsol then relaxes it again on a coarser k-mesh, and its energy is corrected to the usual mesh by the change that r²SCAN shows between the two. In HSE06, where we tested it, that leaves an error of about 2 meV per atom in an insulator, and up to 20 in a metal. Where both functionals give a crystal no moments and a gap of over 0.15 eV, and r²SCAN shows that the coarser mesh displaces its structure, that is corrected in the same way.", "caveats": ["Spin–orbit coupling, which is left out, may narrow this gap. In our tests on 266 insulators with bismuth, pooled over methods from PBE and r²SCAN to hybrids and G₀W₀, it took 0.45 eV off the gap in the median, and up to 1.7.", "HSEsol keeps HSE06's screening length, which HSE06's authors chose partly by its agreement with 13 solids' measured band gaps, and this crystal may have been among them."]}, "structure": {"cell": {"a": 11.203}, "sites": [["Cs", "8c", 0.25, 0.25, 0.25], ["Ag", "4a", 0, 0, 0], ["Bi", "4b", 0.5, 0.5, 0.5], ["Br", "24e", 0.248, 0, 0]], "relaxed_in": "HSEsol", "starting_structure": "a calculated one from the Materials Project", "before_relaxation": {"space_group": "Fm-3m", "cell": {"a": 11.488}, "sites": [["Cs", "8c", 0.25, 0.25, 0.25], ["Ag", "4a", 0, 0, 0], ["Bi", "4b", 0.5, 0.5, 0.5], ["Br", "24e", 0.2492, 0, 0]]}}, "values": {"volume_Å3_per_atom": 35.15, "density_g_per_cm3": 5.02, "formation_energy_eV_per_atom": -1.242, "band_gap_eV": 1.98, "least_direct_gap_eV": 3.14, "magnetic_order": "none"}, "notes_on_the_results": {"notes": ["Relaxed Cs₂AgBiBr₆: space group Fm-3m, 10 atoms in the primitive cell, 35.15 Å³ per atom, 5.02 g/cm³", "Neighbours: Cs has 12 Br at 3.96 Å [CsBr₁₂ cuboctahedron]. Ag has 6 Br at 2.78 Å [AgBr₆ octahedron]. Bi has 6 Br at 2.82 Å [BiBr₆ octahedron]. Br has 1 Ag at 2.78 Å, 1 Bi at 2.82 Å (Ag–Br–Bi 180°) and 4 Cs at 3.96 Å.", "Formation energy: −1.242 eV per atom, from bcc Cs (space group Im-3m), fcc Ag (space group Fm-3m), rhombohedral Bi (space group R-3m) and solid Br₂ (space group Cmce).", "Magnetism: no moments.", "r²SCAN had relaxed the crystal to 36.50 Å³ per atom.", "Band gap (HSEsol): 1.98 eV, indirect, from X to L. The least direct gap is 3.14 eV, at a point near k = (0.73, 0.52, 0.26). Spin–orbit coupling, which is left out, may narrow this gap. In our tests on 266 insulators with bismuth, pooled over methods from PBE and r²SCAN to hybrids and G₀W₀, it took 0.45 eV off the gap in the median, and up to 1.7. On this structure r²SCAN's gap is 1.62 eV, and its least direct gap is 2.72 eV. Here k is in the reciprocal axes of the conventional cell."]}, "run_times": {"this_calculation": ["r²SCAN single point, 3 runs (10 atoms): from 4 s (16 k-points) to 14 s (3×3×3 k-mesh, spin-polarised) on 4 vCPUs (Intel Xeon), summing to 29 s.", "r²SCAN relaxation, 2 runs (10 atoms): 16 s (3×3×3 k-mesh, 4 steps) and 23 s (5×5×5 k-mesh, 2 steps) on 4 vCPUs (Intel Xeon).", "HSEsol relaxation (10 atoms, 16 k-points, 5 steps): 61 s on 16 vCPUs (AMD EPYC).", "r²SCAN single point with band energies, 5 runs (10 atoms, 3×3×3 k-mesh): from 10 s (bands at 11 k-points) to 19 s (bands at 22 k-points) on 4 vCPUs (Intel Xeon), summing to 78 s.", "HSEsol single point with band energies (10 atoms, 3×3×3 k-mesh, bands at 3 k-points): 80 s on 16 vCPUs (Intel Xeon).", "Together these used 47 vCPU-minutes."]}}